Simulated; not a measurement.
{"formula": "NbTeO5", "space_group": "P1", "property": "refractive index and optical absorption", "method": {"name": "r²SCAN by independent particles, moved to HSE06's gap, without excitons, local fields, phonons or spin–orbit coupling", "program": "dft", "known_error": "In our tests on 54 crystals with direct gaps over 1.2 eV, it missed the refractive index measured below the gap by 3% on average, while Abbe numbers were about a quarter too high, and absorption near the edge was often only half the measured."}, "notes": ["If p, d or f levels of Te form a band edge, spin–orbit coupling mixes them, which can shrink the spread between polarisations.", "The onsets share the error of HSE06's gap. In our tests on 25 oxides of early transition metals to which it gave 2 to 4 eV, HSE06 missed the measured gap, mostly an edge of absorption, by 0.4 eV on average, and was usually too wide.", "Coordinates of k are in the reciprocal axes of the conventional cell.", "The remaining notes are on the crystal's structure and ground state.", "The gap in r²SCAN is typically 20 to 30% too narrow, by our tests."], "caution": "Some of these results are doubtful; see the notes after them.", "structure": {"cell": {"a": 4.837, "b": 5.537, "c": 7.331, "alpha": 69.87, "beta": 73.61, "gamma": 76.8}, "sites": [["Nb", "1a", 0, 0, 0], ["Nb", "1a", 0.0194, 0.0075, 0.5024], ["Te", "1a", 0.5005, 0.5027, 0.2805], ["Te", "1a", 0.5428, 0.4805, 0.784], ["O", "1a", 0.0648, 0.9125, 0.2602], ["O", "1a", 0.2626, 0.2513, 0.8922], ["O", "1a", 0.2608, 0.7382, 0.8943], ["O", "1a", 0.3641, 0.0966, 0.4778], ["O", "1a", 0.408, 0.6025, 0.5414], ["O", "1a", 0.6756, 0.3312, 0.0331], ["O", "1a", 0.6836, 0.7993, 0.1109], ["O", "1a", 0.8244, 0.7069, 0.6806], ["O", "1a", 0.8278, 0.1801, 0.7341], ["O", "1a", 0.8626, 0.3413, 0.3475]], "relaxed_in": "r²SCAN", "starting_structure": "a calculated one from the Alexandria database"}, "values": {"refractive_index_at_long_wavelengths": 2.26, "electronic_permittivity": 5.12, "refractive_index_at_589_nm": 2.36, "refractive_index_at_589_nm_by_polarisation": {"at 38° from a": 2.23, "at 19° from c": 2.36, "at 33° from b": 2.47}, "birefringence_at_long_wavelengths": 0.199, "birefringence_at_589_nm": 0.24, "abbe_number": 17, "onset_of_direct_absorption_at_1_per_μm_eV": 3.35, "onset_above_band_gap_eV": 0.0, "onset_of_direct_absorption_at_10_per_μm_eV": 3.7, "direct_absorption_at_589_nm_per_μm": 0, "efficiency_of_an_ideal_solar_cell_0.5_μm_thick_by_direct_absorption_percent": 1.9}, "ground_state": {"method": "r²SCAN", "program": "dft", "energy_above_hull_meV_per_atom": 51, "magnetic_order": "none"}, "notes_on_the_results": {"notes": ["Every transition is moved up by 0.82 eV, which makes the least direct gap 3.35 eV, as in HSE06. That is also its band gap.", "The transition across r²SCAN's least direct gap, at a point near k = (0.43, 0.37, 0.64), is allowed: its Kane energy 2|p|²/m is 1.13 eV, as a mean over polarisations.", "Some polarisation reaches 1 per μm at 3.35 eV, and at 3.52 eV all of them do, a spread of 0.17 eV. The first polarisation lies at 11° from b and the last at 31° from a, 89° apart.", "Up to 10 eV, the mean ε₂, smoothed by 0.1 eV, has a peak of 7.3 at 6.0 eV.", "Spin–orbit coupling, which is left out, narrows the least direct gap by 0.05 eV, and may move the onsets by as much."]}, "run_times": {"this_property": ["HSE06 single point with band energies (14 atoms, 60 k-points, bands at 9 k-points): 37 s on 16 vCPUs (AMD EPYC).", "r²SCAN single point with independent-particle optics (14 atoms, 100 k-points, 50-point k-mesh for the optics, 109 bands, k·p interpolation between the k-points): 71 s on 4 vCPUs (AMD EPYC).", "r²SCAN single point with independent-particle optics (14 atoms, 100 k-points, 1 k-point for the optics, 32 empty bands): 41 s on 4 vCPUs (AMD EPYC).", "Together these used 17 vCPU-minutes."]}}